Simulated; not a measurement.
{"material": "amorphous Sn₅₄Ga₂₁Al₁₃In₁₂ oxide", "family": "amorphous oxide semiconductors", "design": {"base": "Sn", "second": "In", "second_percent": 12, "third": "Ga", "third_percent": 21, "fourth": "Al", "fourth_percent": 13}, "nominal_atomic_percent": {"Al": 4.69, "Ga": 7.58, "In": 4.33, "O": 63.9, "Sn": 19.49}, "method": "One cell of this glass, which learned potentials quenched from the melt and DFT then relaxed. One cell's values scatter about the glass's. Springs kept the hot anions from pairing. So fast a quench leaves more disorder than a real glass has, and the composition may really crystallise or unmix. VASP then calculated the cells in r²SCAN+rVV10 at one k-point, without spin. A cell counts as relaxed if no force is over 0.15 eV/Å. A learned potential proposes how the ions follow a strain or a field, and directions in which it slides are pinned. That can leave one cell's modulus a fifth too high. The moduli are Voigt's averages, an upper bound. Neighbours are counted within 1.32 times the cation's usual distance to its three nearest anions, and their means are over the cations. The mean bond length averages each kind of bond's median. The formation energy is from the elements' crystals and molecules, whose runs had their own cutoff and k-meshes, with no correction. The electrons' responses are plain r²SCAN's. ε∞ is from our DFT code, by perturbation theory on a 3×3×3 mesh, with the cells as VASP had relaxed them. The ions' part of κ is VASP's, with Born charges from a finite field at one k-point. The spectrum is VASP's, of independent electrons on a 3×3×3 mesh, with the empty bands raised by HSE06's shift. Tauc's line is fitted where α is 30,000 to 200,000 per cm, and no gap is given where it ends well below the cells' lowest transitions. The index is at 633 nm, from our DFT code's ε∞, with that spectrum's dispersion.", "check_against_measurements": {"summary": "Against measurements on dense films and bulk glasses of oxides and oxynitrides, this method's mean error, and its root-mean-square error in a change, were: density 1% low and 5% (45 cases); Young's modulus 18% low and 21% (29 cases); index 1% high and 3% (34 cases); dielectric constant κ 3% low and 37% (76 cases); Tauc gap 13% low and 23% (31 cases, and 1 with no value). Over amorphous materials of all sorts, they were 1% high and 2% for 50 bond lengths, and 1% high and 13% for 53 coordination numbers. No formation energy or thermal conductivity was compared. Those cases had ε∞ from VASP's finite field at one k-point, so the index and κ with our DFT code's ε∞ haven't been compared with measurements.", "properties": {"density": {"bar": "met", "least_change_taken_as_resolved": "12%"}, "Young's modulus": {"bar": "missed, with an error in a change of 21% (23% among films), against a bar of 11% and 64% for predicting no change", "least_change_taken_as_resolved": "26%"}, "refractive index": {"bar": "missed, with an error in a change of 4.1% among films, against a bar of 3.5% and 19% for predicting no change", "least_change_taken_as_resolved": "7%"}, "dielectric constant κ": {"bar": "missed, with an error in a change of 37% (45% among films), against a bar of 15% and 90% for predicting no change", "least_change_taken_as_resolved": "57%"}, "mean bond length": {"bar": "missed, with an error in a change of 2.7% among films, against a bar of 2% and 22% for predicting no change", "least_change_taken_as_resolved": "4%"}, "mean coordination number": {"bar": "missed, with an error in a change of 13% (15% among films), against a bar of 10% and 69% for predicting no change", "least_change_taken_as_resolved": "17%"}}}, "atoms_in_the_cell": {"Al": 4, "Ga": 8, "In": 4, "O": 62, "Sn": 19}, "density_g_per_cm3": 6.036, "youngs_modulus_gpa": 116.686, "mean_coordination": 5.429, "mean_bond_length_angstrom": 2.02, "formation_energy_ev_per_atom": -1.944, "static_dielectric_constant": 13.596, "refractive_index": 2.041, "bulk_modulus_gpa": 108.84, "shear_modulus_gpa": 44.155, "electronic_dielectric_constant": 3.997, "hse06_gap_between_levels_at_gamma_ev": 2.522, "failures": [], "structure_from_the_learned_potential": {"cubic_cell_side_angstrom": 10.639, "positions_angstrom": {"Al": [[10.203, 7.486, 2.081], [2.365, 8.777, 0.759], [6.548, 3.982, 5.853], [1.248, 6.301, 6.728]], "Ga": [[9.016, 6.782, 7.598], [5.765, 9.902, 8.102], [1.322, 2.961, 4.117], [2.931, 2.81, 0.722], [0.232, 4.823, 10.447], [2.991, 4.274, 8.345], [2.844, 0.165, 9.415], [5.717, 0.762, 5.399]], "In": [[6.524, 8.069, 5.436], [0.399, 8.918, 8.415], [7.638, 6.098, 1.141], [3.713, 0.504, 3.006]], "O": [[2.293, 1.034, 0.354], [1.733, 1.494, 3.062], [0.602, 6.698, 3.492], [10.03, 0.839, 1.227], [6.831, 3.408, 7.583], [9.013, 4.759, 0.036], [7.41, 10.333, 8.983], [0.351, 6.872, 8.103], [9.462, 8.911, 3.139], [3.858, 1.205, 5.125], [0.908, 10.024, 4.544], [6.414, 8.218, 3.377], [5.259, 4.972, 6.621], [3.819, 2.789, 7.384], [2.671, 5.265, 6.73], [2.065, 9.166, 9.712], [0.207, 5.062, 5.977], [1.207, 2.568, 5.966], [8.127, 4.474, 5.118], [6.791, 2.47, 10.033], [3.802, 5.863, 9.058], [7.762, 2.822, 2.545], [1.64, 7.796, 5.969], [5.728, 7.124, 0.958], [6.445, 5.547, 9.521], [7.872, 9.644, 5.198], [9.996, 10.478, 9.496], [7.321, 10.048, 1.168], [4.571, 0.475, 8.953], [2.574, 10.075, 7.152], [5.435, 4.347, 4.27], [3.756, 6.547, 3.489], [7.184, 6.888, 6.971], [3.107, 7.22, 1.144], [8.994, 7.723, 0.747], [3.178, 4.628, 1.246], [10.272, 3.613, 3.764], [0.877, 8.913, 1.678], [6.673, 2.349, 5.038], [3.982, 3.361, 9.832], [5.906, 0.39, 3.541], [9.043, 4.922, 7.942], [6.082, 4.603, 1.341], [8.95, 8.195, 8.753], [5.224, 8.304, 8.722], [3.615, 9.206, 3.85], [2.418, 4.418, 3.934], [0.99, 3.247, 0.47], [4.529, 7.234, 5.989], [5.228, 9.673, 6.193], [3.8, 9.677, 1.383], [9.162, 0.687, 3.772], [1.087, 4.284, 8.692], [9.429, 7.253, 5.706], [9.197, 2.16, 6.321], [6.497, 0.912, 7.194], [1.604, 1.342, 8.547], [8.858, 6.275, 2.78], [4.287, 2.235, 1.98], [10.005, 10.108, 6.945], [0.624, 6.152, 1.004], [9.537, 2.375, 8.863]], "Sn": [[0.281, 10.637, 2.743], [5.42, 2.292, 8.619], [3.911, 5.355, 5.124], [2.575, 1.359, 6.679], [0.325, 1.511, 10.272], [4.686, 5.519, 0.207], [9.893, 9.143, 5.183], [8.468, 9.339, 10.374], [8.61, 2.538, 4.311], [3.279, 8.843, 5.742], [2.115, 5.879, 2.419], [8.619, 0.751, 7.743], [9.696, 5.579, 4.405], [5.88, 3.16, 2.703], [4.651, 8.083, 2.391], [7.822, 3.982, 9.276], [7.611, 9.99, 3.099], [10.415, 3.542, 7.251], [5.447, 6.52, 7.946]]}}, "structure_relaxed_by_dft": {"cubic_cell_side_angstrom": 10.635, "positions_angstrom": {"Al": [[10.205, 7.49, 2.077], [2.369, 8.773, 0.756], [6.55, 3.974, 5.856], [1.246, 6.299, 6.729]], "Ga": [[9.014, 6.769, 7.591], [5.78, 9.898, 8.113], [1.318, 2.962, 4.115], [2.921, 2.811, 0.722], [0.228, 4.83, 10.439], [2.984, 4.268, 8.337], [2.847, 0.156, 9.421], [5.706, 0.754, 5.386]], "In": [[6.535, 8.065, 5.44], [0.425, 8.919, 8.401], [7.632, 6.107, 1.14], [3.703, 0.5, 2.993]], "O": [[2.286, 1.021, 0.367], [1.734, 1.496, 3.062], [0.602, 6.701, 3.488], [10.012, 0.92, 1.271], [6.845, 3.384, 7.584], [9.005, 4.751, 0.052], [7.44, 10.364, 8.985], [0.356, 6.87, 8.11], [9.463, 8.915, 3.141], [3.84, 1.182, 5.124], [0.908, 10.047, 4.556], [6.422, 8.221, 3.381], [5.249, 4.939, 6.632], [3.808, 2.771, 7.371], [2.661, 5.26, 6.719], [2.107, 9.13, 9.698], [0.19, 5.073, 5.983], [1.202, 2.57, 5.967], [8.117, 4.481, 5.105], [6.764, 2.474, 10.048], [3.794, 5.875, 9.048], [7.75, 2.807, 2.512], [1.627, 7.793, 5.956], [5.727, 7.138, 0.954], [6.436, 5.534, 9.512], [7.867, 9.662, 5.221], [10.093, 10.391, 9.598], [7.339, 10.027, 1.158], [4.575, 0.475, 8.952], [2.555, 10.051, 7.155], [5.426, 4.331, 4.272], [3.768, 6.543, 3.493], [7.18, 6.844, 6.949], [3.107, 7.216, 1.152], [9.003, 7.71, 0.734], [3.176, 4.632, 1.249], [10.269, 3.63, 3.749], [0.883, 8.923, 1.68], [6.676, 2.345, 5.034], [3.976, 3.368, 9.823], [5.901, 0.384, 3.525], [9.042, 4.906, 7.955], [6.067, 4.618, 1.343], [8.919, 8.199, 8.72], [5.273, 8.289, 8.732], [3.615, 9.198, 3.848], [2.424, 4.417, 3.936], [0.996, 3.249, 0.457], [4.522, 7.219, 5.998], [5.223, 9.654, 6.196], [3.808, 9.675, 1.376], [9.153, 0.689, 3.778], [1.082, 4.275, 8.682], [9.415, 7.265, 5.698], [9.197, 2.181, 6.282], [6.477, 0.911, 7.179], [1.599, 1.336, 8.546], [8.847, 6.29, 2.782], [4.272, 2.237, 1.983], [10.001, 10.142, 6.959], [0.625, 6.156, 1.012], [9.52, 2.33, 8.847]], "Sn": [[0.276, 0.009, 2.741], [5.404, 2.3, 8.622], [3.913, 5.348, 5.125], [2.556, 1.342, 6.679], [0.318, 1.499, 10.28], [4.673, 5.539, 0.207], [9.89, 9.16, 5.192], [8.493, 9.333, 10.354], [8.604, 2.55, 4.277], [3.275, 8.834, 5.739], [2.121, 5.88, 2.427], [8.568, 0.787, 7.668], [9.688, 5.588, 4.401], [5.871, 3.168, 2.686], [4.655, 8.085, 2.396], [7.815, 3.972, 9.289], [7.61, 9.989, 3.091], [10.408, 3.536, 7.246], [5.448, 6.507, 7.938]]}}, "run_times": ["r²SCAN response to a field in our DFT code, 4 runs (97 atoms): 24 to 33 s each on one H100."]}